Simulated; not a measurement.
{"fragment": "Co(acac)2", "formula": "CoC10H14O4", "abbreviations": {"acac": "acetylacetonate, C5H7O2"}, "face": "CoAl(110)", "about": "Part of a network of reactions for the thermal atomic layer deposition of CoAl on itself. The slab was cut from the crystal at rev-vdW-DF2's lattice (a = 2.839 Å), and is 6.2 Å thick, with its lowest 50% of atoms held and Al and Co outermost. It's the face that NiAl and RhAl have lowest in rev-vdW-DF2, and its surface energy is 5% above that of CoAl's own lowest, (210), at the middle of the film's range of chemical potentials. In rev-vdW-DF2's tests of this slab with Cl, CO and an adatom, a finer k-mesh than the energies' moved an energy of adsorption by up to 0.02 eV (0.8%), a wider cell (where the site was the same) by 0.006 eV (0.3%), and more held layers by 0.04 eV (1.9%), where the percentages are of those energies' mean size. The clean slab has no moment in rev-vdW-DF2, but r²SCAN+rVV10 has a magnetic state that is 41 meV an atom lower, which isn't used.", "method": "Plane-wave PAW DFT. rev-vdW-DF2 made the structures and vibrations, from starts that learned potentials proposed, and r²SCAN+rVV10, optB88-vdW and RPBE are single points on those structures. optB88-vdW is close kin to rev-vdW-DF2, so their agreement shows little, and RPBE has no dispersion, so it binds large fragments too weakly. A star marks what is adsorbed. Each fragment is alone in its cell on a clean face, where a film that grows is crowded and rough. Energies are electronic, with no zero-point energy unless they say so. The slab is Al56Co56, with its lowest 56 atoms held, in a cell of 1.60 nm² by 27.5 Å, with a dipole correction. Its k-mesh is 2×2 shifted for structures and 2×2 shifted for energies, which are extrapolated from a Gaussian smearing of 0.2 eV. Each energy had a search for lower electronic states. rev-vdW-DF2's also tested for a magnet, and the other methods have spin only where it found one. Free molecules and solids were relaxed in rev-vdW-DF2 too, in cells and meshes of their own, and each method has one cutoff for them and the slab. Atoms count as bonded within 1.22 times the sum of their covalent radii plus 0.1 Å, and hollows of different stacking aren't told apart. Wavenumbers are with the slab held still, so by the reduced mass the stretch of a bond to one of its atoms is too low, by up to about half where that atom is much the lighter.", "search": "The learned potential PET-MAD relaxed 112 starts, which were made by bringing the free molecule down onto the face, so a form that lies behind a barrier isn't among them. It then tried 96 changes to the lowest. Another learned potential relaxed 144 more starts. DFT relaxed 5 of the proposed structures. Its state came from none of those searches' starts, but from a second search or a saddle's descent.", "known_errors": ["Against 9 binding energies of H, O and small molecules on Ru, Rh and Ir, derived from measurements, the mean absolute error was 0.33 eV (29% of the mean size) in rev-vdW-DF2, 0.49 (43%) in r²SCAN+rVV10, 0.33 (29%) in optB88-vdW and 0.29 (25%) in RPBE. In rev-vdW-DF2, all of them were too strong. RPBE's error is mostly that of NH₃ and two alkanes, which it binds too weakly or not at all. In rev-vdW-DF2, 7 differences between them of over 0.2 eV (0.61 on average) were 25% off, and 100% had the right sign. So rev-vdW-DF2 missed our pass mark (0.2 eV and 25%, with differences under 50% off and 85% right in sign). Trends between faces are barely tested. No measured case had a halogen, a precursor or a large ligand, or was on Mo or a compound.", "In all 26 whole reactions that were checked against tabulated enthalpies (of metal halides, carbonyls and RuO₄), all four methods put the way from the gaseous precursor to the film too far uphill, by a mean 1.6 to 1.9 eV a molecule (47% to 57% of the mean size). Their spread doesn't show this error, and how it's shared among the steps is unknown.", "A random 75 early fragments were searched again, about three times as hard and from another seed. In rev-vdW-DF2 that found a state over 0.1 eV lower (3% of a mean formation energy) in 6 of them, by at most 0.8 eV. The larger ones among them had had about 50 to 65 starts on PET-MAD, where later ones have 112."], "adsorption_energy_eV": {"reaction": "Co(acac)2(g) → Co(acac)2*", "unpaired_electrons_in_the_gas": 1, "rev-vdW-DF2": -3.23, "r²SCAN+rVV10": -3.38, "optB88-vdW": -3.06, "RPBE": 0.22, "range": "3.60 eV, 146% of their mean size (0.32 eV without RPBE)", "signs": "differ, but only by RPBE's"}, "formation_energy_eV": {"reaction": "Co(solid) + 10 CH4(g) + 4 H2O(g) → Co(acac)2* + 17 H2(g)", "rev-vdW-DF2": 8.16, "r²SCAN+rVV10": 8.99, "optB88-vdW": 7.9, "RPBE": 13.27, "range": "5.37 eV, 56% of their mean size (1.09 eV without RPBE)", "signs": "agree"}, "desorption": {"about": "Whole, by detailed balance with an ideal gas, assuming that every collision sticks with no barrier, on 15 sites a nm². It may react sooner. The adsorbate's atoms vibrate harmonically on a rigid slab, with imaginary modes and those under 50 cm⁻¹ raised to that, which understates the entropy of what is loosely bound.", "°C": [200, 300, 400], "rev-vdW-DF2_zero_point_change_on_adsorbing_eV": -0.06, "free_energy_of_adsorption_at_10_Pa_eV": {"rev-vdW-DF2": [-1.45, -1.06, -0.68], "r²SCAN+rVV10": [-1.61, -1.22, -0.84], "optB88-vdW": [-1.29, -0.9, -0.52]}, "log10_rate_constant_per_s": {"rev-vdW-DF2": [-11.8, -5.7, -1.5], "r²SCAN+rVV10": [-13.4, -7.1, -2.6], "optB88-vdW": [-10.0, -4.2, -0.2], "range": [3.4, 2.9, 2.4]}, "unbound_at_this_structure_or_too_weakly_bound_for_a_rate_in": ["RPBE"]}, "in_rev-vdW-DF2": {"bonded": "Co to 2 Al and 2 Co; C to 1 Co (×4); O to 1 Co (×2); C to 1 Al and 1 Co; O to 1 Al; C to 1 Al; O to 2 Al and 1 Co", "bonds_to_the_slab_Å": {"Co1–Al(s)": [2.28, 2.52], "Co1–Co(s)": [2.75, 2.77], "C6–Co(s)": [2.17], "O7–Co(s)": [2.0], "C8–Co(s)": [2.08], "C10–Co(s)": [2.16], "C10–Al(s)": [2.55], "O15–Al(s)": [1.89], "C20–Al(s)": [2.42], "O21–Al(s)": [1.89, 2.4], "O21–Co(s)": [1.98], "C22–Co(s)": [2.04], "C24–Co(s)": [2.24], "O29–Co(s)": [1.99]}, "own_bonds_Å": {"C2–C6": 1.52, "Co1–O7": 1.86, "C6–O7": 1.34, "C6–C8": 1.47, "C8–C10": 1.43, "C10–C11": 1.51, "Co1–O15": 2.01, "C10–O15": 1.4, "Co1–C20": 2.0, "C16–C20": 1.52, "C20–O21": 1.47, "C20–C22": 1.51, "C22–C24": 1.42, "C24–C25": 1.51, "Co1–O29": 1.88, "C24–O29": 1.4}, "bader_charge_e": -2.93, "bader_charges_e": {"Co1": 0.35, "C2": 0.01, "C6": 0.43, "O7": -1.05, "C8": -0.14, "C10": 0.36, "C11": 0.02, "O15": -1.24, "C16": 0.03, "C20": 0.18, "O21": -1.26, "C22": -0.16, "C24": 0.32, "C25": 0.01, "O29": -1.01}, "work_function_eV": {"clean": 5.01, "with_it": 4.11}, "d_band_centre_of_the_bonded_atoms_when_clean_eV": -0.72, "moment_of_the_cell_μB": 1.13, "largest_move_of_a_slab_atom_Å": 0.27, "wavenumbers_cm-1": "90 95 104 140 164 172 173 190 195 223 234 238 246 247 259 270 274 276 280 298 321 340 348 361 379 391 438 445 464 475 543 552 558 567 584 630 653 758 788 829 831 865 878 913 950 976 993 998 1000 1003 1014 1029 1074 1105 1129 1158 1210 1244 1269 1336 1348 1351 1352 1378 1401 1406 1409 1413 1418 1419 1428 1435 1443 2905 2906 2907 2910 2956 2961 2966 2977 2981 3016 3019 3020 3027 3028", "poses_and_their_eV_above_it_on_the_structures_mesh": [["Co to 2 Al and 2 Co; C to 1 Co (×4); O to 1 Co (×2); C to 1 Al and 1 Co; O to 1 Al; C to 1 Al; O to 2 Al and 1 Co", 0.0], ["Co to 2 Al; C to 1 Co (×5); O to 1 Co (×2); O to 1 Al", 0.49], ["Co to 2 Al and 1 Co; C to 1 Co (×2); H to 1 Co; C to 1 Al and 1 Co (×2); O to 1 Al (×2)", 0.62], ["Co to 2 Al and 1 Co; C to 1 Al and 1 Co (×2); O to 1 Al (×2); C to 1 Co (×2); H to 1 Co", 0.62], ["Co to 2 Al and 2 Co; O to 1 Al (×2)", 1.04]], "structure_Å": "Co1 0.00 0.00 1.73; C2 -1.69 3.66 2.79; H3 -1.61 4.73 2.57; H4 -1.45 3.50 3.86; H5 -2.73 3.34 2.61; C6 -0.71 2.82 1.98; O7 -1.04 1.52 1.99; C8 0.67 3.31 1.99; H9 0.80 4.26 2.52; C10 1.82 2.47 1.92; C11 3.00 2.82 2.81; H12 2.77 2.45 3.83; H13 3.18 3.90 2.84; H14 3.92 2.31 2.49; O15 1.69 1.09 1.79; C16 -1.98 -0.81 3.52; H17 -2.76 -1.51 3.86; H18 -1.10 -0.92 4.18; H19 -2.36 0.21 3.59; C20 -1.61 -1.14 2.07; O21 -2.84 -0.99 1.28; C22 -1.17 -2.58 1.90; H23 -1.77 -3.33 2.44; C24 0.25 -2.75 1.91; C25 0.92 -3.79 2.79; H26 0.36 -4.74 2.79; H27 0.94 -3.38 3.82; H28 1.96 -3.99 2.49; O29 1.00 -1.58 1.85; Al(s) 1.48 0.93 -0.08; Al(s) -1.00 -0.65 -0.21; Co(s) -1.03 1.92 0.03; Co(s) 1.37 -1.53 -0.10; Co(s) 1.40 3.43 0.04; Al(s) -3.23 -2.34 0.03; Co(s) -3.35 0.24 -0.18; Co(s) -0.81 -3.16 -0.02"}, "doubts": ["Some of these results are doubtful; see the notes after them."], "notes_on_the_results": {"doubts": ["It has a moment, but r²SCAN+rVV10 would make the whole slab a magnet. So that method ran without spin, and its energy includes rev-vdW-DF2's change with spin, of -0.01 eV.", "It had the program's warning on its electronic state: unconfirmed state.", "Each method takes the free molecule at its own lowest spin, with 1 unpaired electron in rev-vdW-DF2, but 3 in r²SCAN+rVV10. On the surface they all began from rev-vdW-DF2's spin, so one that favours another may bind it too weakly, by up to several tenths of an eV."]}, "run_times": ["a search for a fragment's poses with the learned potential PET-MAD (141 atoms): 2,427 s on 16 vCPUs (AMD EPYC).", "relaxations with a learned potential, and not DFT (141 atoms): 60 s on one shared H100.", "rev-vdW-DF2 relaxation of a slab, 6 runs (112 to 141 atoms): 90 to 4,607 s each on 16 vCPUs (AMD EPYC, Intel Xeon).", "rev-vdW-DF2 single point on a slab, with a search for lower electronic states, 4 runs (112 to 141 atoms): 48 to 4,100 s each on 16 vCPUs (AMD EPYC, Intel Xeon).", "r²SCAN+rVV10 single point on a slab, with a search for lower electronic states, 2 runs (112 to 141 atoms): 209 to 224 s each on 16 vCPUs (AMD EPYC).", "optB88-vdW single point on a slab, with a search for lower electronic states, 2 runs (112 to 141 atoms): 51 to 4,319 s each on 16 vCPUs (AMD EPYC).", "RPBE single point on a slab, with a search for lower electronic states, 2 runs (112 to 141 atoms): 48 to 4,239 s each on 16 vCPUs (AMD EPYC, Intel Xeon).", "rev-vdW-DF2 force constants of an adsorbate by finite differences in the DFT code, 5 runs (141 atoms): 1,781 to 2,386 s each on 16 vCPUs (AMD EPYC, Intel Xeon)."]}